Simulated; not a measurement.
{"formula": "NiPt8Ga2", "space_group": "C2/m", "property": "magnetic ground state among collinear orders", "method": {"name": "r²SCAN", "program": "dft", "known_error": "On metals of V to Ni other than oxides and halides in our tests, it told rightly whether a magnet has a net moment or is an antiferromagnet in 82 of 96, made strong magnets' net moments 14% too large on average, and gave moments to 13 of 22 that have no magnetic order. Its competing phases and elements may have used any of our builds. Put on one zero, their energies agreed within 0.13 meV per atom in nine of ten, but about one magnetic run in fifty ended in another state."}, "notes": ["The moments are spins alone, and a site's is that within a sphere whose radius is about 0.4 of its atom's shortest bond.", "A label such as Pt1 counts that element's sites, in the structure's order.", "The values with spin–orbit coupling rest on a further run, with no atom moved and the spins started along c. All the others leave it out.", "Moments that are too large can reverse the polarisation's sign, as they do in iron.", "In our tests r²SCAN made most magnetic metals' net moments too large, a few by over half. A weak moment can be several times too large, and even a large one may not be real."], "caution": "Some of these results are doubtful; see the notes after them.", "values": {"magnetic_order": "ferromagnetic", "kind_of_order_is_decided_in_this_method": true, "net_moment_μB_per_formula_unit": 1.25, "magnetisation_T": 0.09, "site_moments_μB": {"Ni": 0.92, "Pt1": 0.04, "Pt2": 0.08, "Pt4": 0.09}, "spin_polarisation_at_fermi_level_percent": -3, "with_spin_orbit": {"sizes_of_spin_moments_μB": {"Ni": 0.87}, "net_spin_moment_μB_per_formula_unit": 1.11}, "without_it_on_the_same_k_points": {"sizes_of_spin_moments_μB": {"Ni": 0.91}, "net_spin_moment_μB_per_formula_unit": 1.13}, "list_of_orders": [{"order": "parallel spins", "energy_meV_per_magnetic_atom": 0}, {"order": "spins opposed in none of the Ni–Ni pairs at 3.96 Å, all at 6.15 Å and none at 7.28 Å", "energy_meV_per_magnetic_atom": 10.3}, {"order": "spins opposed in none of the Ni–Ni pairs at 3.96 Å, none at 6.15 Å and half at 7.28 Å", "energy_meV_per_magnetic_atom": 12.4}, {"order": "spins opposed in none of the Ni–Ni pairs at 3.96 Å, all at 6.15 Å and all at 7.28 Å", "energy_meV_per_magnetic_atom": 17.9}, {"order": "spins opposed in all of the Ni–Ni pairs at 3.96 Å, all at 6.15 Å and half at 7.28 Å", "energy_meV_per_magnetic_atom": 36}]}, "structure": {"cell": {"a": 14.005, "b": 3.959, "c": 6.153, "beta": 107.53}, "sites": [["Ni", "2a", 0, 0, 0], ["Pt", "4i", 0.095, 0, 0.4588], ["Pt", "4i", 0.1742, 0, 0.93], ["Pt", "4i", 0.3497, 0, 0.7805], ["Pt", "4i", 0.4573, 0, 0.2634], ["Ga", "4i", 0.2822, 0, 0.342]], "relaxed_in": "r²SCAN", "starting_structure": "a calculated one from the Alexandria database"}, "ground_state": {"method": "r²SCAN", "program": "dft", "energy_above_hull_meV_per_atom": 87}, "notes_on_the_results": {"notes": ["By their coarse meshes of k-points, the list's energies can be several meV off.", "The polarisation is averaged over about 0.1 eV, and is negative since it favours the minority spin.", "This is the lowest state found from eight collinear starts. The list's distances and energies, per Ni, are from rougher runs with fewer k-points, on the structure relaxed from parallel spins. With the full k-points, and relaxed only where that promised a gain, the best other state lies 11.9 meV per Ni higher. The list leaves out further states, from +21 up."]}}